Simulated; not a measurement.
{"formula": "Ni7Sn2SiP2", "space_group": "I4/mmm", "property": "Mössbauer parameters", "of": {"nucleus": "119Sn"}, "method": {"name": "r²SCAN", "program": "dft", "known_error": "In our tests its isomer shifts missed 27 measured ones by 0.12 mm/s on average, and its splittings were typically a quarter off, and too large for tin(II)."}, "notes": ["The parameters are for atoms at rest. Velocities are for the γ ray of 23.87 keV. The splitting has the sign of eQVzz, for the excited level's tabulated quadrupole moment Q of −132 mb (Stone, IAEA, INDC(NDS)-0833, 2021).", "The isomer shift is against CaSnO₃ or SnO₂, from the density at the nucleus by a straight line that is fitted to the measured shifts of 27 sites. How well it ranks similar crystals hasn't been tested.", "Spin–orbit coupling is left out, which can move the gradients at and beside Sn. In our tests it moved some heavy elements' by next to nothing, and Bi's in Bi₂Se₃ by over half."], "structure": {"cell": {"a": 3.511, "c": 27.652}, "sites": [["Ni", "2a", 0, 0, 0], ["Ni", "4e", 0, 0, 0.1883], ["Ni", "8g", 0, 0.5, 0.0625], ["Sn", "4e", 0, 0, 0.2891], ["Si", "2b", 0, 0, 0.5], ["P", "4e", 0, 0, 0.1102]], "relaxed_in": "r²SCAN", "starting_structure": "a calculated one from the Alexandria database"}, "values": {"sites": {"Sn": {"isomer_shift_mm_per_s": 2.11, "quadrupole_splitting_mm_per_s": -0.64, "Vzz_1e21_V_per_m2": 7.72, "asymmetry": 0, "Vzz_axis": "along c (towards a neighbouring Ni)"}}}, "ground_state": {"method": "r²SCAN", "program": "dft", "energy_above_hull_meV_per_atom": 93, "magnetic_order": "none"}, "notes_on_the_results": {"notes": ["By Löwdin's projections, Sn's valence shell holds 1.56 s and 2.63 p electrons, of which the p orbital along the axis of Vzz holds 0.84 electrons, and the two across it 0.90 each on average. These counts move charge from anions to cations, so they compare only between sites with like neighbours, and to about 0.03 electron. In our tests an imbalance of under 0.2 electron followed the gradient poorly. In a few test crystals an s electron was worth about +3.6 mm/s of shift, and a p electron −0.4."]}, "run_times": {"this_property": ["r²SCAN single point with electric field gradients (12 atoms, 1,323 k-points): 19 s on 16 vCPUs (Intel Xeon).", "r²SCAN single point with electric field gradients (12 atoms, 512 k-points): 17 s on 4 vCPUs (AMD EPYC).", "r²SCAN single point (12 atoms, 512 k-points): 23 s on 4 vCPUs (AMD EPYC).", "Together these used 7.7 vCPU-minutes."]}}